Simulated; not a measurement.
{"formula": "Sr2AgHfS5", "space_group": "Cmc2_1", "property": "Bader charges", "method": {"name": "r²SCAN, with Bader's analysis of the density", "program": "our DFT code", "known_error": "In our tests on over 100 crystals, our DFT code's and VASP's mean charges of an element differed by 0.01 e in the median, and by about 0.3 e at most, in perchlorates, where our DFT code's match a calculation with all the electrons."}, "notes": ["Sites are numbered by element in the order of the structure's list, and are given only where an element's atoms differ by 0.05 e or more.", "A Bader charge is not an oxidation state: in a salt it's usually smaller, and in an alloy it also counts how the atoms share the space.", "Our own script averages the atoms' charges, and gives any maximum of the density on a bond between two like atoms of a non-metal or metalloid to those atoms.", "Electrons between the atoms, as in an electride, count as an atom's unless the density has a maximum there.", "The values leave out spin–orbit coupling."], "values": {"mean_charges_e": {"Ag": 0.44, "Sr": 1.55, "Hf": 2.27, "S": -1.16}, "charges_of_unlike_sites_e": {"S1": -1.13, "S2": -1.33, "S3": -1.28, "S4": -1.27, "S5": -0.8}, "mean_basin_volumes_Å3": {"Ag": 19.9, "Sr": 18.6, "Hf": 12.6, "S": 27.7}}, "structure": {"cell": {"a": 3.843, "b": 17.55, "c": 12.339}, "sites": [["Ag", "4a", 0, 0.0357, 0], ["Sr", "4a", 0, 0.3719, 0.141], ["Sr", "4a", 0, 0.3873, 0.7619], ["Hf", "4a", 0, 0.2875, 0.439], ["S", "4a", 0, 0.0038, 0.6842], ["S", "4a", 0, 0.1462, 0.4467], ["S", "4a", 0, 0.2003, 0.0789], ["S", "4a", 0, 0.2152, 0.7982], ["S", "4a", 0, 0.4337, 0.3935]], "relaxed_in": "r²SCAN", "starting_structure": "a calculated one from the Alexandria database"}, "ground_state": {"method": "r²SCAN", "program": "our DFT code", "energy_above_hull_meV_per_atom": 87, "magnetic_order": "none"}, "run_times": {"this_property": ["Our DFT code, r²SCAN single point with Bader charges (18 atoms, 240 k-points): 27 s on 16 vCPUs (AMD EPYC)."]}}